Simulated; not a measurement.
{"series": "Responses to fields and strains: Wurtzites with 2 Mg on cation sites, in a cell of 48 formula units, stress-free", "what_changes": "the host", "about": "These values are gathered from the members' own records, and the series may have further members that aren't given here. A pair of members is compared in the methods that have both. The methods disagree on it if two put it in opposite orders, each by more than any stated margin, and it's otherwise too close to tell if one is within that margin. Signs are counted likewise. A percentage is null where the mean size is within the margin. Agreement between methods doesn't show that they're right.", "quantities": [{"quantity": "the wurtzite phase's static permittivity along c", "methods_and_checks": [{"for": ["ZnO"], "about": "DFT, for one domain at 0 K, from structures that the learned potential PET-MAD proposed. Each functional has its own relaxations. Against measurements, the static permittivity of stress-free cells in r²SCAN+rVV10 had errors of +12 to +18% (2 values) in ZnO and its alloys."}, {"for": ["BeO", "ZnS"], "about": "DFT, for one domain at 0 K, from structures that the learned potential PET-MAD proposed. Each functional has its own relaxations. This quantity wasn't checked against measurements in BeO or ZnS."}], "members": [{"member": "ZnO", "r²SCAN+rVV10": 9.32, "r²SCAN": 9.45, "PBEsol": 10.55, "LDA": 9.84, "HSE06": 8.91}, {"member": "BeO", "r²SCAN+rVV10": 7.64, "r²SCAN": 7.71, "PBEsol": 7.88, "LDA": 7.51, "HSE06": 7.66}, {"member": "ZnS", "r²SCAN+rVV10": 8.55, "r²SCAN": 8.67, "PBEsol": 9.12, "LDA": 8.91, "HSE06": 8.54}], "agreement": {"margin": 0.05, "all methods": {"on_each_member's_sign": {"agree": 3, "disagree": 0}, "on_each_pair's_order": {"agree": 3, "disagree": 0}}, "r²SCAN against r²SCAN+rVV10": {"on_each_member's_sign": {"agree": 3, "disagree": 0}, "on_each_pair's_order": {"agree": 3, "disagree": 0}, "mean_difference": 0.107, "mean_absolute_difference_as_percent_of_the_mean_size": 1.3, "mean_absolute_difference_in_changes_between_members_as_percent_of_their_mean_size": 3.6}, "PBEsol against r²SCAN+rVV10": {"on_each_member's_sign": {"agree": 3, "disagree": 0}, "on_each_pair's_order": {"agree": 3, "disagree": 0}, "mean_difference": 0.68, "mean_absolute_difference_as_percent_of_the_mean_size": 8.0, "mean_absolute_difference_in_changes_between_members_as_percent_of_their_mean_size": 58.9}, "LDA against r²SCAN+rVV10": {"on_each_member's_sign": {"agree": 3, "disagree": 0}, "on_each_pair's_order": {"agree": 3, "disagree": 0}, "mean_difference": 0.25, "mean_absolute_difference_as_percent_of_the_mean_size": 4.0, "mean_absolute_difference_in_changes_between_members_as_percent_of_their_mean_size": 38.7}, "HSE06 against r²SCAN+rVV10": {"on_each_member's_sign": {"agree": 3, "disagree": 0}, "on_each_pair's_order": {"agree": 3, "disagree": 0}, "mean_difference": -0.133, "mean_absolute_difference_as_percent_of_the_mean_size": 1.7, "mean_absolute_difference_in_changes_between_members_as_percent_of_their_mean_size": 25.6}}}, {"quantity": "the wurtzite phase's e33, in C/m²", "methods_and_checks": [{"for": ["ZnO"], "about": "DFT, for one domain at 0 K, from structures that the learned potential PET-MAD proposed. Each functional has its own relaxations. Against measurements, the constants e of stress-free cells in r²SCAN+rVV10 had errors of +9 to +43% (3 values) in ZnO and its alloys."}, {"for": ["BeO", "ZnS"], "about": "DFT, for one domain at 0 K, from structures that the learned potential PET-MAD proposed. Each functional has its own relaxations. This quantity wasn't checked against measurements in BeO or ZnS."}], "members": [{"member": "ZnO", "r²SCAN+rVV10": 1.34, "r²SCAN": 1.27, "PBEsol": 1.26, "LDA": 1.33, "HSE06": 1.18}, {"member": "BeO", "r²SCAN+rVV10": 0.48, "r²SCAN": 0.42, "PBEsol": 0.55, "LDA": 0.63, "HSE06": 0.43}, {"member": "ZnS", "r²SCAN+rVV10": 0.23, "r²SCAN": 0.18, "PBEsol": 0.19, "LDA": 0.22, "HSE06": 0.18}], "agreement": {"margin": 0.015, "all methods": {"on_each_member's_sign": {"agree": 3, "disagree": 0}, "on_each_pair's_order": {"agree": 3, "disagree": 0}}, "r²SCAN against r²SCAN+rVV10": {"on_each_member's_sign": {"agree": 3, "disagree": 0}, "on_each_pair's_order": {"agree": 3, "disagree": 0}, "mean_difference": -0.06, "mean_absolute_difference_as_percent_of_the_mean_size": 8.8, "mean_absolute_difference_in_changes_between_members_as_percent_of_their_mean_size": 1.8}, "PBEsol against r²SCAN+rVV10": {"on_each_member's_sign": {"agree": 3, "disagree": 0}, "on_each_pair's_order": {"agree": 3, "disagree": 0}, "mean_difference": -0.0167, "mean_absolute_difference_as_percent_of_the_mean_size": 9.3, "mean_absolute_difference_in_changes_between_members_as_percent_of_their_mean_size": 13.5}, "LDA against r²SCAN+rVV10": {"on_each_member's_sign": {"agree": 3, "disagree": 0}, "on_each_pair's_order": {"agree": 3, "disagree": 0}, "mean_difference": 0.0433, "mean_absolute_difference_as_percent_of_the_mean_size": 8.3, "mean_absolute_difference_in_changes_between_members_as_percent_of_their_mean_size": 14.4}, "HSE06 against r²SCAN+rVV10": {"on_each_member's_sign": {"agree": 3, "disagree": 0}, "on_each_pair's_order": {"agree": 3, "disagree": 0}, "mean_difference": -0.0867, "mean_absolute_difference_as_percent_of_the_mean_size": 12.7, "mean_absolute_difference_in_changes_between_members_as_percent_of_their_mean_size": 9.9}}}, {"quantity": "the wurtzite phase's d33 with its plane clamped, in pm/V", "methods_and_checks": [{"for": ["ZnO"], "about": "DFT, for one domain at 0 K, from structures that the learned potential PET-MAD proposed. Each functional has its own relaxations. Against measurements, the constants d of stress-free cells in r²SCAN+rVV10 had errors of +71 to +122% (2 values) in ZnO and its alloys."}, {"for": ["BeO", "ZnS"], "about": "DFT, for one domain at 0 K, from structures that the learned potential PET-MAD proposed. Each functional has its own relaxations. This quantity wasn't checked against measurements in BeO or ZnS."}], "members": [{"member": "ZnO", "r²SCAN+rVV10": 6.07, "r²SCAN": 5.83, "PBEsol": 5.89, "LDA": 5.65, "HSE06": 5.44}, {"member": "BeO", "r²SCAN+rVV10": 1.03, "r²SCAN": 0.92, "PBEsol": 1.25, "LDA": 1.36, "HSE06": 0.94}, {"member": "ZnS", "r²SCAN+rVV10": 1.52, "r²SCAN": 1.24, "PBEsol": 1.33, "LDA": 1.36, "HSE06": 1.26}], "agreement": {"margin": 0.05, "all methods": {"on_each_member's_sign": {"agree": 3, "disagree": 0}, "on_each_pair's_order": {"agree": 2, "disagree": 0, "too_close_to_tell": 1}}, "r²SCAN against r²SCAN+rVV10": {"on_each_member's_sign": {"agree": 3, "disagree": 0}, "on_each_pair's_order": {"agree": 3, "disagree": 0}, "mean_difference": -0.21, "mean_absolute_difference_as_percent_of_the_mean_size": 7.3, "mean_absolute_difference_in_changes_between_members_as_percent_of_their_mean_size": 3.4}, "PBEsol against r²SCAN+rVV10": {"on_each_member's_sign": {"agree": 3, "disagree": 0}, "on_each_pair's_order": {"agree": 3, "disagree": 0}, "mean_difference": -0.05, "mean_absolute_difference_as_percent_of_the_mean_size": 6.8, "mean_absolute_difference_in_changes_between_members_as_percent_of_their_mean_size": 8.1}, "LDA against r²SCAN+rVV10": {"on_each_member's_sign": {"agree": 3, "disagree": 0}, "on_each_pair's_order": {"agree": 2, "disagree": 0, "too_close_to_tell": 1}, "mean_difference": -0.0833, "mean_absolute_difference_as_percent_of_the_mean_size": 10.6, "mean_absolute_difference_in_changes_between_members_as_percent_of_their_mean_size": 14.9}, "HSE06 against r²SCAN+rVV10": {"on_each_member's_sign": {"agree": 3, "disagree": 0}, "on_each_pair's_order": {"agree": 3, "disagree": 0}, "mean_difference": -0.327, "mean_absolute_difference_as_percent_of_the_mean_size": 11.4, "mean_absolute_difference_in_changes_between_members_as_percent_of_their_mean_size": 10.7}}}, {"quantity": "the wurtzite phase's thickness coupling kt², in %", "methods_and_checks": [{"for": ["ZnO"], "about": "DFT, for one domain at 0 K, from structures that the learned potential PET-MAD proposed. Each functional has its own relaxations. This quantity wasn't checked against measurements in ZnO."}, {"for": ["BeO", "ZnS"], "about": "DFT, for one domain at 0 K, from structures that the learned potential PET-MAD proposed. Each functional has its own relaxations. This quantity wasn't checked against measurements in BeO or ZnS."}], "members": [{"member": "ZnO", "r²SCAN+rVV10": 9.0, "r²SCAN": 8.2, "PBEsol": 7.4, "LDA": 7.9, "HSE06": 7.5}, {"member": "BeO", "r²SCAN+rVV10": 0.7, "r²SCAN": 0.6, "PBEsol": 1.0, "LDA": 1.3, "HSE06": 0.6}, {"member": "ZnS", "r²SCAN+rVV10": 0.5, "r²SCAN": 0.3, "PBEsol": 0.3, "LDA": 0.4, "HSE06": 0.3}], "agreement": {"margin": 0.15, "all methods": {"on_each_member's_sign": {"agree": 3, "disagree": 0}, "on_each_pair's_order": {"agree": 3, "disagree": 0}}, "r²SCAN against r²SCAN+rVV10": {"on_each_member's_sign": {"agree": 3, "disagree": 0}, "on_each_pair's_order": {"agree": 3, "disagree": 0}, "mean_difference": -0.367, "mean_absolute_difference_as_percent_of_the_mean_size": 10.8, "mean_absolute_difference_in_changes_between_members_as_percent_of_their_mean_size": 8.2}, "PBEsol against r²SCAN+rVV10": {"on_each_member's_sign": {"agree": 3, "disagree": 0}, "on_each_pair's_order": {"agree": 3, "disagree": 0}, "mean_difference": -0.5, "mean_absolute_difference_as_percent_of_the_mean_size": 20.6, "mean_absolute_difference_in_changes_between_members_as_percent_of_their_mean_size": 22.4}, "LDA against r²SCAN+rVV10": {"on_each_member's_sign": {"agree": 3, "disagree": 0}, "on_each_pair's_order": {"agree": 3, "disagree": 0}, "mean_difference": -0.2, "mean_absolute_difference_as_percent_of_the_mean_size": 17.6, "mean_absolute_difference_in_changes_between_members_as_percent_of_their_mean_size": 20.0}, "HSE06 against r²SCAN+rVV10": {"on_each_member's_sign": {"agree": 3, "disagree": 0}, "on_each_pair's_order": {"agree": 3, "disagree": 0}, "mean_difference": -0.6, "mean_absolute_difference_as_percent_of_the_mean_size": 17.6, "mean_absolute_difference_in_changes_between_members_as_percent_of_their_mean_size": 16.5}}}, {"quantity": "the wurtzite phase's C33, in GPa", "methods_and_checks": [{"for": ["ZnO"], "about": "DFT, for one domain at 0 K, from structures that the learned potential PET-MAD proposed. Each functional has its own relaxations. Against measurements, the stiffness of stress-free cells in r²SCAN+rVV10 had errors of −19 to +14% (5 values) in ZnO and its alloys."}, {"for": ["BeO", "ZnS"], "about": "DFT, for one domain at 0 K, from structures that the learned potential PET-MAD proposed. Each functional has its own relaxations. This quantity wasn't checked against measurements in BeO or ZnS."}], "members": [{"member": "ZnO", "r²SCAN+rVV10": 220.0, "r²SCAN": 218.0, "PBEsol": 214.0, "LDA": 235.0, "HSE06": 217.0}, {"member": "BeO", "r²SCAN+rVV10": 463.0, "r²SCAN": 459.0, "PBEsol": 436.0, "LDA": 464.0, "HSE06": 461.0}, {"member": "ZnS", "r²SCAN+rVV10": 152.0, "r²SCAN": 148.0, "PBEsol": 146.0, "LDA": 159.0, "HSE06": 140.0}], "agreement": {"margin": 1.5, "all methods": {"on_each_member's_sign": {"agree": 3, "disagree": 0}, "on_each_pair's_order": {"agree": 3, "disagree": 0}}, "r²SCAN against r²SCAN+rVV10": {"on_each_member's_sign": {"agree": 3, "disagree": 0}, "on_each_pair's_order": {"agree": 3, "disagree": 0}, "mean_difference": -3.33, "mean_absolute_difference_as_percent_of_the_mean_size": 1.2, "mean_absolute_difference_in_changes_between_members_as_percent_of_their_mean_size": 0.6}, "PBEsol against r²SCAN+rVV10": {"on_each_member's_sign": {"agree": 3, "disagree": 0}, "on_each_pair's_order": {"agree": 3, "disagree": 0}, "mean_difference": -13.0, "mean_absolute_difference_as_percent_of_the_mean_size": 4.7, "mean_absolute_difference_in_changes_between_members_as_percent_of_their_mean_size": 6.8}, "LDA against r²SCAN+rVV10": {"on_each_member's_sign": {"agree": 3, "disagree": 0}, "on_each_pair's_order": {"agree": 3, "disagree": 0}, "mean_difference": 7.67, "mean_absolute_difference_as_percent_of_the_mean_size": 2.8, "mean_absolute_difference_in_changes_between_members_as_percent_of_their_mean_size": 4.5}, "HSE06 against r²SCAN+rVV10": {"on_each_member's_sign": {"agree": 3, "disagree": 0}, "on_each_pair's_order": {"agree": 3, "disagree": 0}, "mean_difference": -5.67, "mean_absolute_difference_as_percent_of_the_mean_size": 2.0, "mean_absolute_difference_in_changes_between_members_as_percent_of_their_mean_size": 3.2}}}]}